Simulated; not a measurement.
{"formula": "ErCo6Ge6", "space_group": "P6/mmm", "property": "Bader charges", "method": {"name": "r²SCAN, with Bader's analysis of the density", "program": "our DFT code", "known_error": "In our tests on ten compounds of lanthanides with 4f in the core, our DFT code's charge on the lanthanide was 0.03 to 0.08 e higher than VASP's, and no other element's differed by more."}, "notes": ["Sites are numbered by element in the order of the structure's list, and are given only where an element's atoms differ by 0.05 e or more.", "A Bader charge is not an oxidation state: in a salt it's usually smaller, and in an alloy it also counts how the atoms share the space.", "Our own script averages the atoms' charges, and gives any maximum of the density on a bond between two like atoms of a non-metal or metalloid to those atoms.", "Electrons between the atoms, as in an electride, count as an atom's unless the density has a maximum there.", "The remaining notes are on the crystal's structure and ground state.", "Er is calculated as trivalent, with its 4f electrons held in the core, so their moment and levels are left out. Its PAW file is pslibrary's, regenerated with an added f projector that was set by agreement with VASP.", "r²SCAN puts the magnetic metals Cr, Fe and Co too low in energy beside many of their compounds, so one that has been made can seem unstable, most of all where that element is among its competing phases.", "r²SCAN can give a metal moments that are too large, or that the real one lacks, and can choose the wrong order."], "structure": {"cell": {"a": 5.055, "c": 7.765}, "sites": [["Er", "1a", 0, 0, 0], ["Co", "6i", 0.5, 0, 0.2507], ["Ge", "2c", "1/3", "2/3", 0], ["Ge", "2d", "1/3", "2/3", 0.5], ["Ge", "2e", 0, 0, 0.3447]], "relaxed_in": "r²SCAN", "starting_structure": "a calculated one from the Materials Project"}, "values": {"mean_charges_e": {"Er": 1.56, "Co": -0.15, "Ge": -0.11}, "charges_of_unlike_sites_e": {"Ge1": -0.34, "Ge2": 0.11, "Ge3": -0.11}, "mean_basin_volumes_Å3": {"Er": 13.7, "Co": 11.5, "Ge": 14.9}}, "ground_state": {"method": "r²SCAN", "program": "our DFT code", "energy_above_hull_meV_per_atom": 67, "magnetic_order_without_4f_moments": "antiferromagnetic"}, "run_times": {"this_property": ["Our DFT code, r²SCAN single point with Bader charges (13 atoms, 600 k-points, spin-polarised): 3.5 min on 16 vCPUs (AMD EPYC)."]}}